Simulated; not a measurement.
{"formula": "Ag4Br2Cl5", "space_group": "P-1", "property": "plasma frequency and Fermi velocity", "method": {"name": "r²SCAN+rVV10", "program": "The DFT code and BoltzTraP2 26.3.1", "known_error": "In our tests on 28 metals, its plasma frequencies missed the measured ones by 13% in the median and were mostly too high, most of all in the magnets Fe and FeSn, at 1.7 and 2.6 times the measured."}, "notes": ["BoltzTraP2 interpolated the bands from 1082 irreducible k-points. The sums over the Fermi surface are at 300 K, without spin–orbit coupling. The plasma frequency is Drude's, unscreened. All electrons are taken to have one mean free path λ, which isn't calculated. Correlations that make electrons heavier are left out."], "caution": "Some of these results are doubtful; see the notes after them.", "values": {"plasma_frequency_eV": 2.02, "rms_fermi_velocity_1e5_m_per_s": 3.04, "resistivity_times_mean_free_path_1e-16_ohm_m2": 42.2, "lowest_plasma_frequency_eV": 0.71, "highest_plasma_frequency_eV": 3.33, "resistivity_times_mean_free_path_along_best_axis_1e-16_ohm_m2": 16.9, "resistivity_times_mean_free_path_along_worst_axis_1e-16_ohm_m2": 202}, "structure": {"cell": {"a": 6.512, "b": 6.953, "c": 7.039, "alpha": 77.38, "beta": 70.16, "gamma": 69.54}, "sites": [["Ag", "2i", 0.2467, 0.6035, 0.2616], ["Ag", "2i", 0.3646, 0.0526, 0.7831], ["Br", "2i", 0.247, 0.9087, 0.4394], ["Cl", "1a", 0, 0, 0], ["Cl", "2i", 0.1848, 0.3908, 0.6453], ["Cl", "2i", 0.4367, 0.2784, 0.0697]], "relaxed_in": "r²SCAN+rVV10", "starting_structure": "a calculated one from the Alexandria database"}, "ground_state": {"method": "r²SCAN+rVV10", "program": "dft", "energy_above_hull_meV_per_atom": 63, "magnetic_order": "none"}, "notes_on_the_results": {"notes": ["The plasma frequency is 3.33 eV at 19° from the normal to the bc plane, 0.81 at 4° from the normal to the ac plane and 0.71 at 12° from c, with a root mean square of 2.02. On their own k-mesh, these sums have 0.43 states per eV and atom at the Fermi level.", "The resistivity times λ is 16.9 × 10⁻¹⁶ Ω m² at 20° from the normal to the bc plane, 144 at 14° from b and 202 at 19° from [1−11], with a harmonic mean of 42.2.", "Its free electrons move almost only along one direction. Such a metal often opens a gap by a Peierls distortion, which needs a larger cell or less symmetry than the relaxation allows.", "The remaining notes are on the crystal's structure and ground state.", "By the formula's charges, there are holes on its Ag or its anions, which r²SCAN+rVV10 may spread too far. So the real crystal may have moments or a gap, as most other salts with such holes do in our calculations."]}, "run_times": {"this_property": ["r²SCAN+rVV10 single point with band energies, 5 runs (11 atoms, 175 k-points): from 22 s (bands at 146 k-points) to 41 s (bands at 320 k-points) on 16 vCPUs, summing to 2.3 min.", "BoltzTraP2, band interpolation and Boltzmann transport, 3 runs (11 atoms, 4 bands): from 3 s (146 irreducible k-points) to 5 s (1,082 irreducible k-points) on 4 vCPUs (AMD EPYC), summing to 11 s.", "Together these used 37 vCPU-minutes."]}}